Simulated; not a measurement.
{"formula": "Sm2Tc2O7", "space_group": "Fd-3m", "property": "altermagnetism and spin splitting", "method": {"name": "r²SCAN", "program": "our DFT code", "known_error": "Its classing of a given order agreed with a second analysis for all 137 antiferromagnets in our tests, so it is as sure as the calculated order and structure."}, "notes": ["These values belong to the calculated collinear order, which may well not be the real one, and another order would have others.", "The class leaves out the moments of the 4f electrons that are held in the core, and so holds only while those have no order of their own.", "The remaining notes are on the crystal's structure and ground state.", "Sm is calculated as trivalent, with its 4f electrons held in the core, so their moment and levels are left out. Its PAW file is pslibrary's, regenerated with an added f projector that was set by agreement with VASP.", "Sm's empty 4f level may really lie below the conduction band, and narrow the gap.", "r²SCAN can choose the wrong magnetic order, or give one to a crystal that really has none."], "caution": "The crystal's structure or ground state is in some doubt; see the notes after the results.", "values": {"is_altermagnet_without_4f_moments": false, "largest_spin_moment_within_a_sphere_without_4f_moments_μB": 1.7, "best_other_order_less_best_altermagnet_meV_per_magnetic_atom": -6.5}, "structure": {"origin_choice": 2, "cell": {"a": 10.357}, "sites": [["Sm", "16c", 0, 0, 0], ["Tc", "16d", 0.5, 0.5, 0.5], ["O", "8a", 0.125, 0.125, 0.125], ["O", "48f", 0.4174, 0.125, 0.125]], "relaxed_in": "r²SCAN", "starting_structure": "a calculated one from the Materials Project"}, "ground_state": {"method": "r²SCAN", "program": "our DFT code", "energy_above_hull_meV_per_atom": 0, "magnetic_order_without_4f_moments": "antiferromagnetic"}, "notes_on_the_results": {"notes": ["In the calculated order, spins are opposed in 2/3 of the Tc–Tc pairs at 3.66 Å. The real crystal's pattern can be another.", "It isn't an altermagnet, since a translation takes one spin's atoms to the other's, which makes the two spins' bands the same at every k-point. Of the orders that were searched, the best altermagnet lies 6.5 meV per Tc higher. That compares the best order of each sort on the structure and k-points of the search's rougher runs, and so leaves out what each gains by relaxing. The two oppose about the same shares of the near pairs of spins, so a list of orders by those shares may show them as one.", "The remaining notes are on the crystal's structure and ground state.", "In its magnetic order, a distortion shifts atoms by up to 0.02 Å, which is averaged out in the structure that is given.", "Without a U, the gap in r²SCAN of a compound with moments on an open d shell can be several times too narrow."]}}